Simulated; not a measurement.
{"formula": "AlV3O9", "space_group": "C2/c", "property": "point defect", "of": {"defect": "V on Al's site"}, "method": {"name": "r²SCAN supercell at one k-point, searched from several starting structures in PBEsol, relaxed in VASP, given its energies by single points in our DFT code, corrected for its size, and set against HSE06's band edges", "program": "VASP 6.6.1 for the supercells' structures, with our DFT code for their energies, our DFT code for the band edges and the permittivity, and pydefect 0.10.1 for the correction", "known_error": "This sort of defect wasn't checked systematically, but donors' levels deeper than 0.1 eV were 0.4 eV from measured ones on average, and anion vacancies' 0.6 eV; formation energies were 0.5 eV off for Schottky and Frenkel pairs, nearly all in halides, and a like calculation of neutral oxygen vacancies was 0.8 eV off. All those tests but the oxygen vacancies' had VASP's energies for the supercells, and not our DFT code's. The cells weren't relaxed again in our DFT code, which would usually change the energies only slightly. A capture's relaxation and emission peak are more sensitive to that."}, "notes": ["Charges from +2 to −4 were calculated, in a supercell of 78 atoms whose images lie 9.8 Å apart. There, at one mean-value k-point, away from Γ, VASP relaxed 37 defect structures with PBEsol, and then, with r²SCAN, the best at each charge that the defect held. A relaxation stops, often at its first step in the second functional, once it is predicted to gain under 4 meV more in the first or 8 meV in the second, and that gain is counted. One that runs out of steps may have up to 50 meV left. The size correction (after Kumagai and Oba) uses a static permittivity of 8.2 to 9.3 by axis.", "Only the nearest neighbours are listed, so longer bonds may be left out. In such a compound of V, HSE06's gap may be too wide as well as too narrow, and the levels' depths err with it. The edges' error also passes into the formation energies of charged states, and of those with a shallow or localised carrier.", "The remaining notes are on the crystal's structure and ground state.", "In our tests on thirteen oxides of pentavalent V, the gap in r²SCAN was from 13% narrower than the measured one to 30% wider, and more often wider."], "caution": "Some of these results are doubtful; see the notes after them.", "values": {"host_band_gap_eV": 3.9, "stable_charges": [2, 1, 0], "further_charges_may_be_stable": true, "transition_levels": [{"charges": "+2/+1", "above_valence_band_eV": 1.72, "below_conduction_band_eV": 2.18}, {"charges": "+1/0", "above_valence_band_eV": 2.58, "below_conduction_band_eV": 1.32}], "formation_energy_with_fermi_level_at_valence_band_top_eV": {"+2": -4.19, "+1": -2.47, "0": 0.11}, "formation_energy_with_fermi_level_in_mid_gap_eV": -0.52, "growth_for_these_energies": {"favours_the_defect": "most", "chemical_potentials_from_elements_at_0_K_eV": {"V": -5.16, "Al": -6.37}, "in_equilibrium_with": ["the phases into which the crystal would decompose, in its place", "solid AlVO₄ from the Materials Project", "solid V₂O₅ from our own calculations", "solid V₆O₁₃ from the Materials Project"]}, "opposite_growth": {"chemical_potentials_from_elements_at_0_K_eV": {"V": -5.92, "Al": -6.83}, "in_equilibrium_with": ["the phases into which the crystal would decompose, in its place", "O₂ gas at 1000 K and 1 bar", "solid AlVO₄ from the Materials Project", "solid V₂O₅ from our own calculations"], "adds_to_formation_energy_eV": 0.3}, "unpaired_electrons": {"+2": 0, "+1": 1, "0": 2}, "capture_of_a_carrier": {"charge_before": 2, "captures": "electron", "zero_phonon_line_eV": 2.18, "relaxation_energy_eV": 0.46, "mean_phonon_energy_meV": 103, "huang_rhys_factor": null, "classical_barrier_to_nonradiative_capture_eV": null, "emission_peak_if_radiative_eV": 1.72, "emission_width_at_300_K_eV": 0.52}}, "structure": {"cell": {"a": 13.834, "b": 6.854, "c": 9.838, "beta": 125.85}, "sites": [["Al", "4c", 0.25, 0.25, 0], ["V", "4e", 0, 0.4858, 0.25], ["V", "8f", 0.1248, 0.1031, 0.1823], ["O", "4a", 0, 0, 0], ["O", "8f", 0.0734, 0.3337, 0.1939], ["O", "8f", 0.1033, 0.3762, 0.9076], ["O", "8f", 0.1693, 0.0355, 0.8476], ["O", "8f", 0.2333, 0.1294, 0.1586]], "relaxed_in": "r²SCAN", "starting_structure": "a calculated one from the Alexandria database"}, "ground_state": {"method": "r²SCAN", "program": "our DFT code", "energy_above_hull_meV_per_atom": 7, "magnetic_order": "none"}, "notes_on_the_results": {"notes": ["Aligned by the mean electrostatic potential, HSE06's valence-band top lies 0.72 eV below r²SCAN's, and its conduction-band bottom 0.48 eV above r²SCAN's, whose gap is 2.70 eV with the supercell's settings. Unless it is said below, a deep level stays put while those edges move, so its depth changes by that edge's shift.", "The formation energies and levels are from single points in our DFT code with r²SCAN, at the same k-point, on the structures that VASP relaxed: the perfect cell's and the defect's at charges of +2, +1, 0, −1, −2 and −4. The elements' energies are our DFT code's too, as the chemical potentials are. The structures, the spins, the orbitals that decide which states count and the relaxation that follows a capture are VASP's. So are r²SCAN's own gap and band edges above, and the energy by which the perfect crystal traps a carrier, which therefore compares only roughly with the energies here. Any other structure's energy is VASP's, plus the two codes' difference at the nearest of those charges.", "It isn't clear whether one of its orbitals shifts with a band edge from r²SCAN to HSE06, which leaves its acceptor level (between 3.34 and 3.90 eV above the valence-band top) unsettled.", "At a charge of +2, it has 6 O at 1.84 to 1.88 Å, where Al had 6 O at 1.88 to 1.92 Å. At a charge of +1, with one unpaired electron and 67% of the atoms' spin on one V, it has 6 O at 1.87 to 1.93 Å, where Al had 6 O at 1.88 to 1.92 Å. At a charge of 0, with two unpaired electrons and 59% of the atoms' spin on one V, it has 6 O at 1.90 to 1.96 Å, where Al had 6 O at 1.88 to 1.92 Å.", "These energies put the crystal 7 meV per atom above its competing phases of other formulas, which is within the functional's error, so it is taken as level with them, which narrows the chemical potentials' range or fixes them.", "At a charge of +2 the defect can capture an electron from the conduction-band bottom, which frees 2.18 eV. The atoms then move, by 0.7 amu^½ Å in mass-weighted distance, and give 0.46 eV to phonons, so the emission peaks at 1.72 eV. Of that relaxation, 0.22 eV is the correction for the cell's size, mostly for the ions' polarisation beyond it. The motion and its forces are only those within the cell. By the forces that set off that motion, the phonons' mean energy is 103 meV. That makes the band 0.51 eV wide at half its height in the cold, and 0.52 eV at 300 K. The classical barrier to capture and the Huang–Rhys factor are too sensitive to the small forces that were left on the initial structure to be given. Any error in HSE06's gap passes into these energies. Stiff modes rule the phonons' mean energy, so a Huang–Rhys factor made from it would be a lower bound. This isn't the light of a transition within V's own d or f shells, which wasn't calculated. The electron is taken from its band's edge, though by this method it first traps itself in this crystal, by 0.41 eV, which would lower the zero-phonon line by as much. In our tests in GaN, this method's emission peaks were 0.15 to 0.9 eV too low.", "Where V has a partly filled d or f shell, its levels are less sure, since r²SCAN misplaces such a shell. At a charge of −2 a state with four unpaired electrons lay lowest in PBEsol, but had some of its charge in a band. So the one that was kept, with no unpaired electrons, may be an excited state, and that charge more stable than it seems.", "These further numbers aren't settled. A state at a charge of −1 isn't counted, since a carrier is too loosely held for this method to be trusted on its energy. If it is counted, then by r²SCAN's own states, at +2, +1, 0, −1, −2, −3 and −4, (0/−1) lies 0.08 eV below the conduction-band bottom. A carrier in a wide orbital is counted from its band edge there, and moves with it from r²SCAN to HSE06. The energy of so spread an electron depends on the cell. At its one k-point, the perfect crystal's lowest empty level lies 0.00 eV above the conduction-band bottom.", "With the Fermi level at the valence-band top, the formation energy is 8.94 eV at a charge of −2 and 18.12 eV at −4. By these runs those charges are never stable, and in a larger cell the defect may not keep them.", "O₂ is taken as no richer than at 1000 K and 1 bar, and all else is at 0 K. With the Fermi level less than 2.47 eV above the valence-band top its energy is below zero, so it would form until it had pushed the Fermi level back."]}, "run_times": {"this_property": ["Our DFT code, r²SCAN single point, 8 runs: from 6 s (26 atoms, 30 k-points) to 77 s (78 atoms, 1 k-point, spin-polarised, charged cell) on 4 vCPUs, summing to 4.8 min.", "Our DFT code, HSE06 single point with band energies (26 atoms, 30 k-points, bands at 2 k-points): 2.6 min on 16 vCPUs (AMD EPYC).", "Our DFT code, r²SCAN single point with band energies (26 atoms, 60 k-points, bands at 4 k-points): 9 s on 16 vCPUs (AMD EPYC).", "Our DFT code, r²SCAN DFPT Γ-point phonons, permittivity and Born charges with their ground state (26 atoms, 45 k-points, further k-points of its own for the field's response): 61 s on 16 vCPUs (AMD EPYC).", "pydefect, finite-size charge corrections, 41 runs: 1 to 4 s each on 4 vCPUs, summing to 98 s.", "Its runs, timed or not, include those on the perfect crystal, and any on an element, but not those behind its hull of competing phases."]}}